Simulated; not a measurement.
{"formula": "Si", "space_group": "Cmcm", "property": "point defect", "of": {"defect": "In on Si's site", "site": ["Si", "8f", 0, 0.2427, 0.0549]}, "method": {"name": "HSE06 supercell at one k-point, with the atoms held where r²SCAN left them after a search in PBEsol, and corrected for its size", "program": "VASP 6.6.1, with our DFT code for the band gap and the permittivities, and pydefect 0.10.1 for the correction", "known_error": "Only two deep acceptors' levels were checked, which were 0.06 and 0.13 eV deeper than measured."}, "notes": ["Only the nearest neighbours are listed, so longer bonds may be left out."], "caution": "Some of these results are doubtful; see the notes after them.", "values": {"host_band_gap_eV": 1.03, "stable_charges": [0, -1], "transition_levels": [{"charges": "0/-1", "above_valence_band_eV": null, "below_conduction_band_eV": null}]}, "structure": {"cell": {"a": 3.83, "b": 10.719, "c": 12.685}, "sites": [["Si", "8f", 0, 0.0287, 0.0906], ["Si", "8f", 0, 0.2427, 0.0549], ["Si", "8f", 0, 0.4287, 0.1573]], "relaxed_in": "r²SCAN", "starting_structure": "a calculated one from the Materials Project"}, "ground_state": {"method": "r²SCAN", "program": "our DFT code", "energy_above_hull_meV_per_atom": 110, "magnetic_order": "none"}, "notes_on_the_results": {"notes": ["Charges from +1 to −1 were calculated, in a supercell of 60 atoms whose images lie 10.7 Å apart. There, at one mean-value k-point, away from Γ, VASP relaxed eight defect structures with PBEsol, and then, with r²SCAN, the best at each charge that the defect held. A relaxation stops, often at its first step in the second functional, once it is predicted to gain under 4 meV more in the first or 8 meV in the second, and that gain is counted. One that runs out of steps may have up to 50 meV left. The size correction (after Kumagai and Oba) uses a static permittivity of 10.4 to 12.9 by axis. Of three sites it is on the one that is lowest at a charge of −1, by 0.02 and 0.10 eV in PBEsol. Its other charges were started only there, and on another site its levels may differ.", "VASP then ran HSE06 on three of the defect's structures and on the perfect cell, with the atoms held. Those are the states that were stable in r²SCAN or might become so, and the hybrid hasn't tested any other charge. The valence-band top is the perfect cell's highest level, moved by r²SCAN's step from its k-point to the true top, and the gap of 1.0 eV is HSE06's by our DFT code.", "A carrier that is widely spread in r²SCAN isn't shown to be localised in the hybrid. In so small a cell its exchange with itself and the size correction then make its level too deep, so that isn't settled. In our tests such acceptors came out 0.15 to 0.35 eV deeper than measured.", "As the Fermi level rises through the gap, the defect's charge goes from 0 to −1. (0/−1) isn't settled, and came out 0.20 eV above the valence-band top and 0.84 eV below the conduction-band bottom. No positive state was found to be stable in the gap (though the crossing (+1/0) lies only 0.25 eV inside the valence band).", "Counting from the valence-band top, the study from r²SCAN's energies, in the same gap, has (0/−1) shallow, about 0.032 eV from the valence-band top by a hydrogen-like model.", "At a charge of −1, it has 4 Si at 2.47 to 2.60 Å, where Si had 4 Si at 2.34 to 2.38 Å. At a charge of 0, with one unpaired electron and 42% of the atoms' spin on one Si and one In, it has 4 Si at 2.48 to 2.74 Å, where Si had 4 Si at 2.34 to 2.38 Å.", "The remaining notes are on the crystal's structure and ground state.", "Another structure of this formula, a measured one (COD 4104917) in space group Fd-3m, lies 110 meV per atom below the crystal.", "At its size, the gap in r²SCAN is typically 20 to 40% too narrow, by our tests, and can be under half the real one."]}, "run_times": {"this_property": ["Our DFT code, r²SCAN single point (12 atoms, 40 k-points): 6 s on 4 vCPUs (AMD EPYC).", "Our DFT code, HSE06 single point with band energies (12 atoms, 96 k-points, bands at 2 k-points): 2.2 min on 16 vCPUs (AMD EPYC).", "Our DFT code, r²SCAN single point with band energies (12 atoms, 96 k-points, bands at 4 k-points): 9 s on 4 vCPUs (AMD EPYC).", "Our DFT code, r²SCAN DFPT Γ-point phonons, permittivity and Born charges with their ground state (12 atoms, 180 k-points, 640-point k-mesh for the density and further k-points of its own for the field's response): 2.1 min on 16 vCPUs (AMD EPYC).", "pydefect, finite-size charge corrections, 10 runs: 2 to 3 s each on 4 vCPUs (Intel Xeon), summing to 21 s.", "Its runs, timed or not, include those on the perfect crystal, and the semilocal search for the defect's structures."]}}